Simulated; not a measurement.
{"capacitor": "A film of wurtzite Al₀.₇₅Sc₀.₂₅N (0001), 8 cation planes thick, at the polar bulk's lattice, between Zr-ended ZrB₂(0001) electrodes", "model": "It's a periodic stack at 0 K, which starts as one domain with abrupt, coherent interfaces, though the search may move their outermost anions. One slab of the electrode joins the film's top to the next image's bottom, which shorts the capacitor. The cell's area is 35.9 Å², each plane has 4 of the film's cations, and the electrodes are strained onto it. The alloy is one ordered arrangement, with the same composition in every layer, and its rarer cations in zigzag chains of neighbours across the film, so its gap can differ from a random alloy's. Unless a change is named, the film starts stoichiometric, in whole bilayers. Polarisation is counted from the flat, layered form's, so it points to the metal-polar face.", "method": "Plane-wave PAW DFT in VASP 6.6.1 at 520 eV, with 4 irreducible k-points, Gaussian smearing of 0.15 eV and no spin. For each face the learned potential PET-MAD proposed structures, from a basin-hopping search of the registry and the outermost atoms' places, at one orientation of the electrode. Where it found several low ones, they were ranked by three DFT steps each, in a film of 6 cation planes whose middle was held as in the bulk. The whole stack's atoms and its third cell vector were then relaxed in r²SCAN+rVV10, with PET-MAD proposing the steps. Every other method is a single point on that structure. A barrier is the distance from the Fermi level to the film's band edge, extrapolated to its outermost cations along the straight line of the electrostatic potential at its middle's atoms, whose slope is the field. In a polar (001) fluorite that line is fitted with a tail from each face, which falls to 31% a plane, so its field is the one that the middle would have without the faces' distortions. r²SCAN+rVV10's edges are those of a crystal that repeats the film's middle, on a Γ-centred mesh and without spin–orbit coupling. Each other method's edges are those, moved by its difference from r²SCAN+rVV10 in the bulk. r²SCAN+rVV10, PBEsol, LDA and RPBE, whose gaps are too small, are each self-consistent in the whole stack, as is TASK, whose gap is wider. The values with HSE06's edges keep r²SCAN+rVV10's potential and Fermi level in the stack. The polarisation is the Berry phase of the crystal that repeats the middle, and the displacement field adds the electrons' response to the film's field, by PBEsol's optical permittivity. A layer's offset is null where it lacks a fifth or more of the bulk's anions. A contact is a pair within 1.2 times the sum of its covalent radii, and isn't a bond where anions lie between two metals.", "known_errors": "These ideal interfaces miss our marks against measured ones, which are rough, oxidised and full of defects. Our 52 barriers with HSE06's edges are a mean of 0.6 eV (28%) off, counting three that we couldn't calculate as wholly wrong, and their changes between electrodes 0.47 eV (94%), with 71% of signs right. In GaN the Fermi level always came out too near the valence band, by up to 1.2 eV. In our own tests, HSE06 in the whole stack differed from its edges alone by a mean of 0.15 eV, and by up to 0.7 (25%). An electrode twice as thick moved two stacks' barriers by up to 0.07 eV (3%), and Quantum ESPRESSO matched VASP's PBEsol barriers to a mean of 0.01 eV (under 1%). The barriers' changes on switching also miss our mark. Eight are a mean of 0.7 eV (130%) from measured ones, which is worse than guessing no change. SrRuO₃'s screening length on BaTiO₃ is 2.1 and 3.4 times two measured ones. An electrode twice as thick moved two stacks' changes by 0.05 eV (14 and 10%). Faces of nearly the same energy can have very different barriers, and the search can miss a lower one. Between HfO₂, Hf₀.₅Zr₀.₅O₂ and ZrO₂ on one electrode, beyond the usual shift between those films, 30% of the barriers differed by over 0.25 eV (14% of their mean), and the worst by 2.5 eV, which can reverse the change on switching. So such a difference may come from the face that was found, and not from the film or electrode.", "numerical_checks": "The relaxation took 5 DFT points, and left a largest force of 0.024 eV/Å. A single point with spin ended with no moment over 0.05 µB. A finer k-mesh moves PBEsol's barriers by up to 0.028 eV (0.8% of its gap), and the voltage across the film from 1.763 to 1.713 V (by 3%).", "doubts": ["Some of these results are doubtful; see the notes after them."], "the_film's_bulk": {"lattice": "stress-free", "atoms_in_its_cell": 16, "that_cell's_r²SCAN+rVV10_edges_A": [6.427, 6.459, 4.997], "angles_deg": [90.0, 90.0, 120.2], "gaps_eV": {"r²SCAN+rVV10": 4.12, "PBEsol": 3.58, "LDA": 3.53, "RPBE": 3.74, "TASK": 4.78, "HSE06": 5.05}, "the_polar_phase's_r²SCAN+rVV10_polarisation_across_the_film_uC_per_cm2": 117.3, "its_PBEsol_optical_permittivity": 5.38}, "the_electrodes": {"crystal": "AlB₂-type ZrB₂", "face": "Zr-ended ZrB₂(0001)", "r²SCAN+rVV10_bulk_a_b_c_A": [3.165, 3.165, 3.546], "principal_strains_to_fit_the_film_percent": [2.0, 1.4], "atomic_planes": 7, "atoms_in_its_first_plane": {"Zr": 4}}, "on_switching": {"about": "The downward state is the upward one inverted. Each polarity has its own lowest interfaces, so these include any change in their bonding or registry, which a real electrode may not follow. The effective screening length is ε₀ times the barrier's change over the displacement field's, and is negative where that bonding outweighs the imperfect screening.", "either_electrode": {"electron_barrier_with_the_polarisation_pointing_away_less_towards_it_eV": {"r²SCAN+rVV10": -1.99, "PBEsol": -1.76, "LDA": -1.73, "RPBE": -1.81, "TASK": -2.2, "the_methods_agree_in_sign": "yes", "PBEsol_on_a_finer_k-mesh": -1.71}, "r²SCAN+rVV10_effective_screening_length_A": -0.068}}, "polarised_upwards": {"outcome": "It stays polar, with 106% of the bulk's polarisation across its middle.", "between_the_outermost_cation_planes_A": 17.63, "barriers_at_the_bottom_and_top_eV": {"HSE06's edges on r²SCAN+rVV10's line-up": {"for_electrons": [0.33, 2.32], "for_holes": [4.87, 2.88]}, "r²SCAN+rVV10": {"for_electrons": [0.0, 1.98], "for_holes": [4.28, 2.29]}, "PBEsol": {"for_electrons": [-0.09, 1.68], "for_holes": [3.82, 2.06]}, "LDA": {"for_electrons": [-0.12, 1.61], "for_holes": [3.8, 2.07]}, "RPBE": {"for_electrons": [-0.02, 1.79], "for_holes": [3.91, 2.1]}, "TASK": {"for_electrons": [0.14, 2.34], "for_holes": [4.8, 2.6]}, "PBEsol_on_a_finer_k-mesh": {"for_electrons": [-0.06, 1.65], "for_holes": [3.79, 2.08]}}, "upward_field_in_the_film_MV_per_cm": {"r²SCAN+rVV10": 11.3, "PBEsol": 10.0, "LDA": 9.8, "RPBE": 10.3, "TASK": 12.5}, "r²SCAN+rVV10_in_the_middle": {"upward_polarisation_of_its_structure_at_no_field_uC_per_cm2": 124.6, "upward_displacement_field_uC_per_cm2": 130.0, "strain_across_the_film_percent": 0.8}, "r²SCAN+rVV10_cation_planes_from_the_bottom": {"height_A": [0.0, 2.53, 5.04, 7.55, 10.07, 12.6, 15.12, 17.63], "cations'_offset_above_their_layer's_anions_A": [0.68, 0.59, 0.59, 0.59, 0.59, 0.6, 0.59, 0.58], "that_offset_in_the_bulk_A": [0.55, 0.55, 0.55, 0.55, 0.55, 0.55, 0.55, 0.55], "states_at_the_Fermi_level_per_eV_and_cation": [0.056, 0.007, 0.0015, 0.00019, 0.00011, 0.00081, 0.0076, 0.061], "cations'_mean_Bader_charge_e": [2.21, 2.26, 2.26, 2.26, 2.26, 2.27, 2.26, 1.46]}, "r²SCAN+rVV10_interfaces": {"bottom": {"outermost_cations_to_the_electrode's_first_plane_A": 2.39, "that_plane's_buckling_A": 0.01, "outermost_non-metals'_heights_beyond_those_cations_A": {"N": [0.63, 0.64, 0.72, 0.72]}, "contacts_from_the_film_to_the_electrode": [{"pair": "N–Zr", "per_nm2": 33.4, "shortest_and_mean_A": [2.43, 2.53]}, {"pair": "Al–Zr", "per_nm2": 25.1, "shortest_and_mean_A": [3.0, 3.01]}, {"pair": "Sc–Zr", "per_nm2": 8.4, "shortest_and_mean_A": [3.06, 3.08]}], "Bader_charge_of_the_electrode's_nearer_half_e_per_nm2": 6.67, "outermost_non-metals'_mean_Bader_charges_e": {"N": -2.25}, "search": "Of 192 structures relaxed on PET-MAD, no other was distinct and low enough to try in DFT."}, "top": {"outermost_cations_to_the_electrode's_first_plane_A": 2.49, "that_plane's_buckling_A": 0.07, "outermost_non-metals'_heights_beyond_those_cations_A": {"N": [-0.64, -0.64, -0.63, -0.4]}, "contacts_from_the_film_to_the_electrode": [{"pair": "N–Zr", "per_nm2": 2.8, "shortest_and_mean_A": [2.84, 2.84]}, {"pair": "Al–Zr", "per_nm2": 25.1, "shortest_and_mean_A": [3.03, 3.06]}, {"pair": "Sc–Zr", "per_nm2": 8.4, "shortest_and_mean_A": [3.23, 3.23]}], "Bader_charge_of_the_electrode's_nearer_half_e_per_nm2": 3.22, "outermost_non-metals'_mean_Bader_charges_e": {"N": -2.29}, "search": "PET-MAD relaxed 192 structures, and DFT tried 2. In J/m² over the chosen one they had 0.00, 0.14 in r²SCAN+rVV10, roughly, and 0.00, 0.30 on PET-MAD."}}, "r²SCAN+rVV10_structure": {"formula": "Sc8N32Al24Zr16B24", "cell_A": [[6.427, 0.0, 0.0], [-3.246, 5.584, 0.0], [1.619, 0.94, 32.937]], "only_these_atoms_are_printed": "those from 0.7 Å inside the outermost cations' planes to 3.7 Å outside", "atoms_x_y_z_A": "Zr 1.58 4.66 -2.40; Zr 3.20 1.86 -2.39; Zr -1.64 4.66 -2.39; Zr -0.02 1.86 -2.39; N 4.74 1.00 -0.72; N 3.21 3.62 -0.72; N -0.02 3.72 -0.64; N 1.69 0.98 -0.63; Al 3.24 0.01 -0.03; Al 1.61 2.81 -0.03; Al 4.80 2.79 -0.01; Sc 3.15 5.57 0.07; N 0.13 5.52 16.98; N 1.62 2.96 16.98; N -1.59 2.80 17.00; N 3.12 5.54 17.22; Sc 1.69 0.98 17.48; Al 0.01 3.74 17.64; Al 4.82 0.96 17.69; Al 3.22 3.70 17.69; Zr 0.01 0.01 20.07; Zr -1.61 2.81 20.11; Zr 3.24 0.01 20.14; Zr 1.61 2.81 20.14"}}, "notes_on_the_results": {"doubts": ["In this stack, in r²SCAN+rVV10 a band edge at a face is past the Fermi level, so carriers have spilled into the film. "]}, "run_times": ["r²SCAN+rVV10 relaxation of the film's bulk crystal in VASP (16 atoms): 2,029 s on 32 vCPUs (AMD EPYC).", "r²SCAN+rVV10, PBEsol, LDA, RPBE, TASK band edges of the film's bulk crystal in VASP (16 atoms): 119 s on 32 vCPUs (AMD EPYC).", "HSE06 band edges of the film's bulk crystal in VASP (16 atoms): 1,373 s on 32 vCPUs (AMD EPYC).", "r²SCAN+rVV10 Berry phases and PBEsol optical permittivity of the film's bulk crystal in VASP (16 atoms): 1,141 s on 32 vCPUs (AMD EPYC).", "r²SCAN+rVV10 relaxation of an electrode's bulk crystal in VASP (3 atoms): 338 s on 16 vCPUs (AMD EPYC).", "search for an interface's structure with the learned potential PET-MAD, 2 runs (72 atoms): 295 to 353 s each on 32 vCPUs (AMD EPYC).", "first relaxation of a capacitor with the learned potential PET-MAD, 3 runs (88 to 104 atoms): 14 to 18 s each on 8 vCPUs (AMD EPYC, Intel Xeon).", "r²SCAN+rVV10 relaxation of a capacitor in VASP, with steps from PET-MAD, 3 runs (88 to 104 atoms): 858 to 1,476 s each on 32 vCPUs (AMD EPYC).", "r²SCAN+rVV10 single point of a capacitor in VASP, with Bader charges by critic2 (104 atoms): 514 s on 32 vCPUs (AMD EPYC).", "PBEsol, LDA, RPBE single points of a capacitor in VASP (104 atoms): 563 s on 32 vCPUs (AMD EPYC).", "PBEsol single point of a capacitor in VASP (104 atoms): 347 s on 32 vCPUs (AMD EPYC).", "r²SCAN+rVV10 single point of a capacitor with spin in VASP (104 atoms): 1,313 s on 32 vCPUs (AMD EPYC).", "TASK single point of a capacitor in VASP (104 atoms): 417 s on 32 vCPUs (AMD EPYC).", "r²SCAN+rVV10 band edges and Berry phase of a crystal that repeats the film's middle in VASP (16 atoms): 111 s on 32 vCPUs (AMD EPYC)."]}